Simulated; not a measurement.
{"formula": "KVAsI6", "space_group": "P312", "property": "magnetic ground state among collinear orders", "method": {"name": "r²SCAN+U+rVV10 (U = 1 eV on V)", "program": "dft", "known_error": "On oxides and halides with a U in our tests, it told rightly whether a magnet has a net moment or is an antiferromagnet in 158 of 184, missed measured ordered moments by 0.3 μB on average, and gave an order to 10 of 11 that really have none. Its competing phases and elements may have used any of our builds. Put on one zero, their energies agreed within 0.13 meV per atom in nine of ten, but about one magnetic run in fifty ended in another state."}, "notes": ["The moments are spins alone, and a site's is that within a sphere whose radius is about 0.4 of its atom's shortest bond.", "The values with spin–orbit coupling rest on a further run, with no atom moved and the spins started along c. All the others leave it out.", "In our tests on five chlorides and bromides, the gap in r²SCAN with a U was up to 1.5 eV too narrow.", "With spin–orbit coupling a gap in r²SCAN+U+rVV10 is usually too narrow, so it needn't be nearer the real one than the gap without."], "caution": "Some of these results are doubtful; see the notes after them.", "structure": {"cell": {"a": 7.374, "c": 7.461}, "sites": [["K", "1a", 0, 0, 0], ["V", "1d", "1/3", "2/3", 0.5], ["As", "1f", "2/3", "1/3", 0.5], ["I", "6l", 0.0025, 0.3695, 0.7207]], "relaxed_in": "r²SCAN+U+rVV10 (U = 1 eV on V)", "starting_structure": "a calculated one from the Alexandria database"}, "values": {"magnetic_order": "antiferromagnetic", "kind_of_order_is_decided_in_this_method": true, "net_moment_μB_per_formula_unit": 0.0, "site_moments_μB": {"V": [2.66, -2.66]}, "with_spin_orbit": {"sizes_of_spin_moments_μB": {"V": 2.66}}, "without_it_on_the_same_k_points": {"sizes_of_spin_moments_μB": {"V": 2.66}}, "list_of_orders": [{"order": "the ground state's order (spins opposed in 2/3 of the V–V pairs at 7.37 Å and none at 7.46 Å)", "energy_meV_per_magnetic_atom": -1.4}, {"order": "spins opposed in 2/3 of the V–V pairs at 7.37 Å and all at 7.46 Å", "energy_meV_per_magnetic_atom": -1.3}, {"order": "spins opposed in none of the V–V pairs at 7.37 Å and all at 7.46 Å", "energy_meV_per_magnetic_atom": 0.0}, {"order": "parallel spins", "energy_meV_per_magnetic_atom": 0}]}, "ground_state": {"method": "r²SCAN+U+rVV10", "program": "dft", "energy_above_hull_meV_per_atom": 42}, "notes_on_the_results": {"notes": ["By their coarse meshes of k-points, the list's energies can be several meV off.", "Spins are opposed in 2/3 of the V–V pairs at 7.37 Å and in none at 7.46 Å. The spins form alternating (100) layers, 6.4 Å apart. With its spins parallel, the net moment is 3.00 μB per formula unit, which counts the spin outside the spheres too. The spins lie 7.4 Å or more apart and hardly couple, so they would be paramagnetic at all but the lowest temperatures.", "This is the lowest state found from five collinear starts. The list's distances and energies, per V, are from rougher runs with fewer k-points, on the structure relaxed from parallel spins. With the full k-points, and relaxed only where that promised a gain, this state lies 1.4 meV per V below parallel spins. Relaxing this order promised next to no gain, so its structure is the one to which the parallel start relaxed. The list leaves out the state without moments, which lies at +2917.", "The ground state's band edges weren't searched for again with spin–orbit coupling, so its gap with that may be too wide."]}}